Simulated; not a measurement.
{"formula": "BaS4O13", "space_group": "C2/c", "property": "Seebeck coefficient against doping and temperature", "of": {"carriers": "holes"}, "method": {"name": "Boltzmann equation at a constant relaxation time, on r²SCAN's bands with spin–orbit coupling", "program": "The DFT code and BoltzTraP2 26.3.1", "known_error": "In our only tests with gaps over 1 eV in r²SCAN, on three oxides and TiCoSb, whose gaps reach 2.2 eV, it fell short of all 14 measured coefficients, typically by a third. Our checks add no k-points between the lines that a note describes, so a value can occasionally be off by several times what they show, above all where many bands cross near an edge, as in a supercell."}, "notes": ["Each mass is that of one parabolic band with as many holes and the same conductivity or Seebeck coefficient.", "The values without an axis are for grains of all orientations side by side. In so low a symmetry the axes are the conductivity's principal ones, which are found anew at each doping and temperature.", "While one sign of carrier conducts, the coefficient depends on how the relaxation time changes with energy, and not on its length. The second set of values has scattering in proportion to the density of states, which in doped crystals missed measurements by more, nearly always falling short, and sometimes had the wrong sign.", "Doping only moves the Fermi level in the static crystal's bands, which is crude at 10²¹ per cm³. Phonon drag and polarons are left out, and whether the crystal can be so doped or so heated isn't calculated.", "The remaining notes are on the crystal's structure and ground state.", "The gap in r²SCAN is typically 20 to 30% too narrow, by our tests."], "caution": "Some of these results are doubtful; see the notes after them.", "values": {"net_doping_per_cm3": [1e+18, 1e+19, 1e+20, 1e+21], "seebeck_coefficient_microvolt_per_K": {"300 K": [793, 595, 396, 195], "600 K": [825, 627, 428, 227], "900 K": [835, 636, 438, 236]}, "seebeck_coefficient_with_scattering_by_density_of_states_microvolt_per_K": {"300 K": [792, 594, 396, 197], "600 K": [844, 645, 447, 248], "900 K": [856, 658, 459, 258]}, "seebeck_coefficient_by_axis_microvolt_per_K": {"best conducting": {"300 K": [792, 593, 394, 192], "600 K": [819, 620, 422, 220], "900 K": [828, 630, 431, 228]}, "second": {"300 K": [791, 593, 394, 197], "600 K": [840, 642, 444, 244], "900 K": [849, 651, 452, 250]}, "third": {"300 K": [820, 622, 424, 229], "600 K": [872, 673, 475, 275], "900 K": [873, 675, 476, 274]}}, "conductivity_over_relaxation_time_1e18_per_ohm_m_s": {"300 K": [0.0014, 0.014, 0.14, 1.3], "600 K": [0.00092, 0.0092, 0.092, 0.87], "900 K": [0.0007, 0.007, 0.069, 0.66]}, "conductivity_over_relaxation_time_by_axis_1e18_per_ohm_m_s": {"best conducting": {"300 K": [0.0034, 0.034, 0.34, 3.2], "600 K": [0.0022, 0.022, 0.22, 2.1], "900 K": [0.0016, 0.016, 0.16, 1.5]}, "second": {"300 K": [0.0005, 0.005, 0.05, 0.46], "600 K": [0.00036, 0.0036, 0.036, 0.34], "900 K": [0.00029, 0.0029, 0.029, 0.28]}, "third": {"300 K": [0.00021, 0.0021, 0.021, 0.2], "600 K": [0.0002, 0.002, 0.02, 0.19], "900 K": [0.00018, 0.0018, 0.018, 0.18]}}, "fermi_level_below_the_valence_band_top_eV": {"300 K": [-0.2, -0.14, -0.08, -0.01], "600 K": [-0.43, -0.31, -0.19, -0.07], "900 K": [-0.67, -0.49, -0.31, -0.13]}, "conductivity_mass_in_electron_masses": {"300 K": [20, 20, 21, 22], "600 K": [31, 31, 31, 33], "900 K": [40, 40, 41, 43]}, "seebeck_mass_in_electron_masses": {"300 K": [10, 10, 10, 9.2], "600 K": [6.5, 6.5, 6.5, 6.0], "900 K": [4.7, 4.7, 4.7, 4.3]}, "highest_power_factor_over_relaxation_time_1e10_W_per_m_K2_s": {"300 K": 4.9, "600 K": 4.5, "900 K": 3.7}, "doping_at_that_power_factor_per_cm3": {"300 K": 1e+21, "600 K": 1e+21, "900 K": 1e+21}, "seebeck_coefficient_at_that_power_factor_microvolt_per_K": {"300 K": 195, "600 K": 227, "900 K": 236}, "gap_of_these_bands_eV": 5.73}, "structure": {"cell": {"a": 9.312, "b": 11.847, "c": 9.63, "beta": 98.3}, "sites": [["Ba", "4e", 0, 0.1968, 0.25], ["S", "8f", 0.0964, 0.3274, 0.8821], ["S", "8f", 0.243, 0.0446, 0.5755], ["O", "4e", 0, 0.6092, 0.25], ["O", "8f", 0.0024, 0.2603, 0.9527], ["O", "8f", 0.1292, 0.0152, 0.1293], ["O", "8f", 0.1399, 0.4313, 0.9713], ["O", "8f", 0.157, 0.3938, 0.3257], ["O", "8f", 0.2097, 0.0919, 0.4377], ["O", "8f", 0.2152, 0.2743, 0.8302]], "relaxed_in": "r²SCAN", "starting_structure": "a calculated one from the Materials Project"}, "ground_state": {"method": "r²SCAN", "program": "dft", "energy_above_hull_meV_per_atom": 0, "magnetic_order": "none"}, "notes_on_the_results": {"notes": ["The holes are so heavy that they may hop rather than move in bands, which the calculation assumes.", "The bands have a gap of 5.73 eV, against a gap of 5.73 eV without spin–orbit coupling.", "Within 0.3 eV of their top, the valence bands have maxima at the zone-boundary point k = (0.5, 0.5, 0) (one valley), at Γ (one valley, 0.03 eV lower), at the zone-boundary point k = (0.5, 0.5, −0.5) (one valley, 0.08 eV lower) and at the zone-boundary point k = (0, 1, 0.5) (one valley, 0.10 eV lower). Here k is in the reciprocal axes of the conventional cell. Valleys with a barrier of under 15 meV between them count as one. Where two bands cross, the interpolation can make the crossing look like a valley.", "The sums count the calculated bands' states within 1.2 eV of the band edges, with BoltzTraP2's limit on the Fermi function's argument (fd._FD_XMAX) set to 60. For the second set, our script finds the mean squared velocity at each energy in bins of 0.005 meV, on up to eight randomly shifted k-meshes.", "BoltzTraP2 interpolated the bands from 215 k-points that symmetry leaves distinct, and misses further points near the edges by about 1 meV. The crystal's lattice planes lie up to 9.5 Å apart, so each k-point near a band edge was put on a line of 12 across the zone, at right angles to those planes. As a check, the sums were repeated with lines of half as many, and with a Fourier series that is smoother from one line to the next, each time with other random shifts. That changes the given tables of Seebeck coefficients and conductivities by 5% or less, with a coefficient's size taken as at least 86 μV/K and at most 500.", "The highest power factor is sought among the dopings of 10¹⁷ to 10²¹ per cm³ that give the coefficient the carriers' own sign, and leave the Fermi level within 0.5 eV of the gap. At 300, 600 and 900 K it is still rising at one of those limits."]}, "run_times": {"this_property": ["r²SCAN+SOC single point with band energies, 3 runs (36 atoms, 18 k-points): from 19 s (bands at 5 k-points) to 68 s (bands at 67 k-points) on 16 vCPUs (AMD EPYC), summing to 2.0 min.", "r²SCAN+SOC single point with band energies (36 atoms, 18 k-points, bands at 157 k-points): 3.0 min on 16 vCPUs (Intel Xeon).", "BoltzTraP2, band interpolation and Boltzmann transport, 3 runs (36 atoms, 20 bands): from 12 s (215 irreducible k-points) to 24 s (119 irreducible k-points) on 4 vCPUs (AMD EPYC), summing to 58 s.", "BoltzTraP2, band interpolation and search for valleys (36 atoms, 20 bands, 64 irreducible k-points): 3 s on 4 vCPUs (AMD EPYC).", "Together these used 84 vCPU-minutes."]}}